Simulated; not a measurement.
{"formula": "Bi7Nb3O18", "space_group": "P1", "property": "point defect", "of": {"defect": "W on Nb's site", "site": ["Nb", "1a", 0.828, 0.6408, 0.7931]}, "method": {"name": "r²SCAN supercell at one k-point, searched from several starting structures in PBEsol, relaxed in VASP, given its energies by single points in our DFT code, corrected for its size, and set against HSE06's band edges", "program": "VASP 6.6.1 for the supercells' structures, with our DFT code for their energies, our DFT code for the band edges and the permittivity, and pydefect 0.10.1 for the correction", "known_error": "Twenty donors' levels were 0.15 eV from measured ones on average, but the seven deeper than 0.1 eV were 0.4 off and the worst 1.4; formation energies were 0.5 eV off for Schottky and Frenkel pairs, nearly all in halides, and a like calculation of neutral oxygen vacancies was 0.8 eV off. All those tests but the oxygen vacancies' had VASP's energies for the supercells, and not our DFT code's. The cells weren't relaxed again in our DFT code, which would usually change the energies only slightly."}, "notes": ["Charges from +1 to −1 were calculated, in a supercell of 112 atoms whose images lie 10.1 Å apart. There, at one mean-value k-point, away from Γ, VASP relaxed ten defect structures with PBEsol, and then, with r²SCAN, the best at each charge that the defect held. A relaxation stops, often at its first step in the second functional, once it is predicted to gain under 4 meV more in the first or 8 meV in the second, and that gain is counted. One that runs out of steps may have up to 50 meV left. The size correction (after Kumagai and Oba) uses a static permittivity of 44 to 188 by axis. Of three sites it is on the one that is lowest at a charge of +1, by 0.12 and 0.14 eV in PBEsol. Its other charges were started only there, and on another site its levels may differ. Of the six sites that Nb has, only three were calculated.", "Only the nearest neighbours are listed, so longer bonds may be left out. In such a compound of Bi and Nb, HSE06's gap may be too wide as well as too narrow, and the levels' depths err with it. The edges' error also passes into the formation energies of charged states, and of those with a shallow or localised carrier."], "caution": "Some of these results are doubtful; see the notes after them.", "structure": {"cell": {"a": 6.668, "b": 7.623, "c": 16.656, "alpha": 103.24, "beta": 94.14, "gamma": 89.88}, "sites": [["Bi", "1a", 0, 0, 0], ["Bi", "1a", 0.0015, 0.4763, 0.9748], ["Bi", "1a", 0.1232, 0.5371, 0.6171], ["Bi", "1a", 0.1406, 0.034, 0.585], ["Bi", "1a", 0.2925, 0.9032, 0.7952], ["Bi", "1a", 0.3558, 0.3866, 0.7932], ["Bi", "1a", 0.4653, 0.7543, 0.0148], ["Bi", "1a", 0.4717, 0.2506, 0.0156], ["Bi", "1a", 0.6207, 0.8027, 0.6151], ["Bi", "1a", 0.6341, 0.2884, 0.5858], ["Bi", "1a", 0.6558, 0.0942, 0.1995], ["Bi", "1a", 0.7116, 0.5876, 0.1878], ["Bi", "1a", 0.9094, 0.7052, 0.4107], ["Bi", "1a", 0.9807, 0.2176, 0.4032], ["Nb", "1a", 0.1827, 0.8373, 0.1869], ["Nb", "1a", 0.1871, 0.3336, 0.1899], ["Nb", "1a", 0.4289, 0.4612, 0.4153], ["Nb", "1a", 0.4283, 0.9552, 0.409], ["Nb", "1a", 0.828, 0.6408, 0.7931], ["Nb", "1a", 0.832, 0.1337, 0.7889], ["O", "1a", 0.1171, 0.5028, 0.4337], ["O", "1a", 0.1224, 0.9274, 0.4429], ["O", "1a", 0.1278, 0.5774, 0.7581], ["O", "1a", 0.1327, 0.1736, 0.7752], ["O", "1a", 0.1322, 0.5953, 0.1989], ["O", "1a", 0.1592, 0.312, 0.0578], ["O", "1a", 0.1628, 0.7367, 0.0595], ["O", "1a", 0.2405, 0.0745, 0.1568], ["O", "1a", 0.2865, 0.8257, 0.6622], ["O", "1a", 0.3016, 0.9282, 0.2965], ["O", "1a", 0.3054, 0.9779, 0.9635], ["O", "1a", 0.3088, 0.3613, 0.2959], ["O", "1a", 0.3125, 0.4678, 0.9316], ["O", "1a", 0.3326, 0.3179, 0.644], ["O", "1a", 0.3511, 0.217, 0.4355], ["O", "1a", 0.4593, 0.9723, 0.5348], ["O", "1a", 0.4656, 0.6941, 0.39], ["O", "1a", 0.4696, 0.562, 0.5333], ["O", "1a", 0.4891, 0.3628, 0.1545], ["O", "1a", 0.4911, 0.7858, 0.1557], ["O", "1a", 0.5519, 0.0939, 0.8005], ["O", "1a", 0.5569, 0.6995, 0.7945], ["O", "1a", 0.6403, 0.0342, 0.0708], ["O", "1a", 0.6926, 1.0045, 0.3986], ["O", "1a", 0.6964, 0.3936, 0.3994], ["O", "1a", 0.7347, 0.5231, 0.0625], ["O", "1a", 0.7759, 0.1363, 0.6702], ["O", "1a", 0.7879, 0.5348, 0.6638], ["O", "1a", 0.8018, 0.4079, 0.8187], ["O", "1a", 0.8816, 0.7772, 0.5374], ["O", "1a", 0.8963, 0.8797, 0.7609], ["O", "1a", 0.9068, 0.1592, 0.9102], ["O", "1a", 0.9094, 0.8968, 0.1963], ["O", "1a", 0.9101, 0.2941, 0.2004], ["O", "1a", 0.9254, 0.7499, 0.9043], ["O", "1a", 0.9693, 0.2602, 0.5312]], "relaxed_in": "r²SCAN", "starting_structure": "a guess, made by putting other elements into another crystal's structure, and relaxing or resizing it with learned potentials"}, "values": {"host_band_gap_eV": 3.25, "stable_charges": [1], "further_charges_may_be_stable": true, "transition_levels": [], "formation_energy_with_fermi_level_at_valence_band_top_eV": {"+1": -1.86}, "formation_energy_with_fermi_level_in_mid_gap_eV": -0.24, "growth_for_these_energies": {"favours_the_defect": "most", "chemical_potentials_from_elements_at_0_K_eV": {"W": -3.68, "Nb": -5.24}, "in_equilibrium_with": ["elemental Bi", "solid Bi₂WO₆ from the Materials Project"]}}, "ground_state": {"method": "r²SCAN", "program": "our DFT code", "energy_above_hull_meV_per_atom": 1, "magnetic_order": "none"}, "notes_on_the_results": {"notes": ["Aligned by the mean electrostatic potential, HSE06's valence-band top lies 0.46 eV below r²SCAN's, and its conduction-band bottom 0.32 eV above r²SCAN's, whose gap is 2.47 eV with the supercell's settings. These values leave out spin–orbit coupling, which hardly changes the ground state's gap. Unless it is said below, a deep level stays put while those edges move, so its depth changes by that edge's shift.", "The formation energies and levels are from single points in our DFT code with r²SCAN, at the same k-point, on the structures that VASP relaxed: the perfect cell's and the defect's at a charge of +1, and also as the trapped electron distorts it. The elements' energies are our DFT code's too, as the chemical potentials are. The structures, the spins, the orbitals that decide which states count and the relaxation that follows a capture are VASP's. So are r²SCAN's own gap and band edges above, and the energy by which the perfect crystal traps a carrier, which therefore compares only roughly with the energies here.", "It isn't known whether the defect can turn negative.", "At a charge of +1, it has 6 O at 1.83 to 2.03 Å, where Nb had 6 O at 1.86 to 2.15 Å. At a charge of 0 the defect has the localised electron. 61% of its orbital is on one W, with 9% on one Nb nearby. The W's 6 bonds to O, of 1.83 to 2.03 Å, change by between −0.02 and +0.08 Å.", "The following capture's numbers are only for information, and aren't settled, since the energy of one of its two charges isn't. At a charge of 0 the defect can capture a hole from the valence-band top, which frees 2.99 eV. The atoms then move, by 2.6 amu^½ Å in mass-weighted distance, and give 0.72 eV to phonons, so the emission peaks at 2.27 eV. Of that relaxation, 0.23 eV is the correction for the cell's size, mostly for the ions' polarisation beyond it. The motion and its forces are only those within the cell. By the forces that set off that motion, the phonons' mean energy is 77 meV, and so the Huang–Rhys factor is 9.3. That makes the band 0.55 eV wide at half its height in the cold, and 0.58 eV at 300 K. The two states' parabolas cross 1.8 eV up, which is the classical barrier to capture without light. Any error in HSE06's gap passes into these energies.", "Where W has a partly filled d or f shell, its levels are less sure, since r²SCAN misplaces such a shell. At a charge of −1 the extra electrons spread widely from each of the search's usual starting structures that settled in PBEsol, whose conduction band lies too low. A DX centre isn't ruled out.", "An electron traps itself beside it by 0.33 eV, and in the perfect crystal by perhaps 0.23 eV, both by VASP, so the defect hardly binds it, and the energy and levels at a charge of 0 aren't counted.", "These numbers aren't settled, and are only for information. With the Fermi level at the valence-band top, the formation energy came out at 1.13 eV at a charge of 0. A localised carrier's energy is from an orbital of the distorted cell without it, and moves with its band edge from r²SCAN to HSE06. Counted from the valence-band top, the runs put the level (+1/0) at 2.99 eV.", "O₂ is taken as no richer than at 1000 K and 1 bar, and all else is at 0 K. With the Fermi level less than 1.86 eV above the valence-band top its energy is below zero, so it would form until it had pushed the Fermi level back.", "The remaining notes are on the crystal's structure and ground state.", "Without spin–orbit coupling, a wide gap in r²SCAN of an oxide of Bi is typically within about 10% of the measured edge of absorption."]}, "run_times": {"this_property": ["Our DFT code, r²SCAN single point (56 atoms, 12 k-points): 19 s on 16 vCPUs (AMD EPYC).", "Our DFT code, r²SCAN single point, 3 runs (112 atoms, 1 k-point): from 2.0 min to 2.9 min (both of those: charged cell) on 4 vCPUs (Intel Xeon), summing to 7.3 min.", "Our DFT code, HSE06 single point with band energies (56 atoms, 12 k-points, bands at 2 k-points): 11 min on 32 vCPUs (AMD EPYC).", "Our DFT code, r²SCAN single point with band energies (56 atoms, 32 k-points, bands at 4 k-points): 67 s on 16 vCPUs (Intel Xeon).", "Our DFT code, r²SCAN single point with band energies (56 atoms, 32 k-points, bands at 12 k-points): 8.0 min on 4 vCPUs (Intel Xeon).", "Our DFT code, r²SCAN DFPT Γ-point phonons, permittivity and Born charges with their ground state (56 atoms, 24 k-points, further k-points of its own for the field's response): 92 min on 16 vCPUs (AMD EPYC).", "pydefect, finite-size charge corrections, 17 runs: 2 to 5 s each on 4 vCPUs, summing to 59 s.", "Its runs, timed or not, include those on the perfect crystal, and any on an element, but not those behind its hull of competing phases."]}}